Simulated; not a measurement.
{"material": "amorphous Hf₅₉Ta₄₁ oxide", "family": "amorphous high-κ oxides", "design": {"base": "Hf", "second": "Ta", "second_percent": 41, "third": null, "third_percent": 0, "fourth": null, "fourth_percent": 0, "nitrogen": 0}, "nominal_atomic_percent": {"Hf": 18.41, "O": 68.8, "Ta": 12.79}, "method": "One cell of this glass, which learned potentials quenched from the melt and DFT then relaxed. One cell's values scatter about the glass's. Springs kept the hot anions from pairing. So fast a quench leaves more disorder than a real glass has, and the composition may really crystallise or unmix. VASP then calculated the cells in r²SCAN+rVV10 at one k-point, without spin. A learned potential proposes how the ions follow a strain or a field, and directions in which it slides are pinned. That can leave one cell's modulus a fifth too high. The moduli are Voigt's averages, an upper bound. Neighbours are counted within 1.32 times the cation's usual distance to its three nearest anions, and their means are over the cations. The mean bond length averages each kind of bond's median. The formation energy is from the elements' crystals and molecules, with no correction. The electrons' responses are plain r²SCAN's. The spectrum is of independent electrons on a finer mesh, with the empty bands raised by HSE06's shift. Tauc's line is fitted where α is 30,000 to 200,000 per cm, and no gap is given where it ends well below the cells' lowest transitions. The index is at 633 nm, from ε∞ in a finite field, with that spectrum's dispersion.", "check_against_measurements": {"summary": "Against measurements on dense films and bulk glasses of oxides and oxynitrides, this method's mean error, and its root-mean-square error in a change, were: density 1% low and 5% (45 cases); Young's modulus 18% low and 21% (29 cases); index 1% high and 3% (34 cases); dielectric constant κ 3% low and 37% (76 cases); Tauc gap 13% low and 23% (31 cases, and 1 with no value). Over amorphous materials of all sorts, they were 1% high and 2% for 50 bond lengths, and 1% high and 13% for 53 coordination numbers. No formation energy or thermal conductivity was compared.", "properties": {"density": {"bar": "met", "least_change_taken_as_resolved": "12%"}, "Young's modulus": {"bar": "missed, with an error in a change of 21% (23% among films), against a bar of 11% and 64% for predicting no change", "least_change_taken_as_resolved": "26%"}, "refractive index": {"bar": "missed, with an error in a change of 4.1% among films, against a bar of 3.5% and 19% for predicting no change", "least_change_taken_as_resolved": "7%"}, "dielectric constant κ": {"bar": "missed, with an error in a change of 37% (45% among films), against a bar of 15% and 90% for predicting no change", "least_change_taken_as_resolved": "57%"}, "Tauc gap": {"bar": "missed, with an error in a change of 23%, against a bar of 9% and 39% for predicting no change", "least_change_taken_as_resolved": "26%"}, "mean bond length": {"bar": "missed, with an error in a change of 2.7% among films, against a bar of 2% and 22% for predicting no change", "least_change_taken_as_resolved": "4%"}, "mean coordination number": {"bar": "missed, with an error in a change of 13% (15% among films), against a bar of 10% and 69% for predicting no change", "least_change_taken_as_resolved": "17%"}}}, "atoms_in_the_cell": {"Hf": 18, "O": 66, "Ta": 12}, "density_g_per_cm3": 8.668, "youngs_modulus_gpa": 141.727, "mean_coordination": 6.2, "mean_bond_length_angstrom": 2.063, "formation_energy_ev_per_atom": -3.439, "bulk_modulus_gpa": 127.227, "shear_modulus_gpa": 53.916, "failures": [], "structure_from_the_learned_potential": {"cubic_cell_side_angstrom": 10.797, "positions_angstrom": {"Hf": [[6.897, 7.518, 7.92], [8.093, 7.512, 0.091], [4.551, 7.234, 5.413], [8.94, 2.568, 6.683], [0.057, 4.847, 0.26], [1.486, 1.798, 10.584], [4.381, 10.007, 3.49], [1.879, 5.043, 5.359], [6.879, 3.397, 9.239], [1.218, 7.802, 3.378], [3.154, 9.386, 0.478], [8.846, 2.425, 1.372], [0.301, 9.698, 9.375], [1.899, 6.787, 8.389], [3.556, 4.097, 8.856], [5.059, 6.32, 10.795], [9.844, 5.459, 7.521], [10.039, 10.654, 4.504]], "O": [[8.553, 6.177, 3.365], [8.223, 4.294, 8.069], [9.338, 10.227, 8.487], [3.363, 6.055, 9.595], [2.739, 4.132, 3.534], [2.663, 8.951, 2.396], [10.464, 9.119, 2.845], [9.222, 4.516, 5.697], [7.187, 8.968, 9.462], [5.357, 3.258, 4.264], [0.29, 5.732, 9.17], [0.903, 0.788, 4.024], [0.584, 10.678, 0.496], [3.69, 9.314, 5.239], [6.058, 1.404, 10.0], [0.302, 6.083, 3.911], [3.279, 0.62, 0.034], [4.935, 10.344, 1.565], [5.158, 3.529, 7.558], [3.524, 1.051, 3.555], [6.584, 1.668, 2.091], [5.968, 0.225, 4.422], [0.845, 9.075, 4.958], [0.651, 6.198, 6.563], [9.997, 4.059, 2.014], [7.558, 8.815, 4.062], [2.514, 4.991, 7.447], [8.724, 7.086, 7.63], [5.228, 4.332, 10.003], [4.564, 8.224, 10.706], [6.834, 10.632, 7.405], [9.365, 0.677, 2.629], [9.339, 6.072, 0.348], [0.879, 8.6, 7.735], [4.204, 5.608, 1.653], [0.473, 3.613, 4.402], [2.183, 0.145, 6.861], [2.503, 2.376, 8.682], [6.62, 6.805, 1.421], [5.122, 8.046, 3.57], [0.711, 0.822, 8.92], [2.263, 2.715, 5.813], [9.021, 9.571, 5.909], [6.105, 8.469, 6.25], [10.744, 3.335, 7.52], [8.056, 1.849, 8.358], [2.589, 6.959, 4.599], [10.462, 1.162, 6.26], [2.148, 3.855, 10.603], [8.255, 3.152, 3.377], [6.769, 6.459, 9.647], [9.822, 8.722, 10.61], [10.472, 2.765, 0.004], [1.708, 2.452, 1.896], [3.261, 7.75, 7.122], [7.732, 3.453, 0.177], [1.9, 8.488, 9.997], [7.116, 3.061, 5.836], [5.764, 6.077, 7.04], [6.234, 6.029, 4.594], [8.072, 8.897, 1.583], [8.231, 1.009, 5.081], [4.228, 2.886, 1.24], [1.441, 5.69, 1.483], [3.979, 5.142, 5.478], [8.561, 0.536, 0.154]], "Ta": [[7.242, 9.989, 5.66], [5.665, 4.426, 5.937], [9.599, 9.999, 1.348], [2.047, 2.181, 3.772], [2.119, 9.197, 6.35], [9.739, 4.707, 3.818], [5.099, 1.329, 0.817], [1.24, 1.903, 7.237], [6.978, 7.228, 3.274], [7.772, 0.024, 9.123], [2.867, 4.354, 1.668], [6.777, 2.09, 4.023]]}}, "structure_relaxed_by_dft": {"cubic_cell_side_angstrom": 10.725, "positions_angstrom": {"Hf": [[6.84, 7.513, 7.86], [8.015, 7.414, 0.031], [4.569, 7.204, 5.323], [8.903, 2.551, 6.629], [0.085, 4.829, 0.278], [1.455, 1.804, 10.526], [4.3, 9.977, 3.432], [1.889, 4.976, 5.35], [6.827, 3.433, 9.159], [1.273, 7.505, 3.134], [3.174, 9.332, 0.428], [8.777, 2.401, 1.36], [0.258, 9.608, 9.275], [1.914, 6.761, 8.328], [3.577, 4.074, 8.773], [5.031, 6.25, 0.041], [9.802, 5.444, 7.49], [9.9, 10.286, 4.45]], "O": [[8.579, 6.206, 3.332], [8.178, 4.31, 8.017], [9.233, 10.241, 8.491], [3.374, 6.009, 9.531], [2.626, 4.069, 3.539], [2.71, 8.864, 2.333], [10.466, 8.904, 2.701], [9.105, 4.522, 5.677], [7.097, 8.929, 9.407], [5.352, 3.298, 4.177], [0.333, 5.697, 9.122], [0.757, 0.68, 4.025], [0.523, 10.606, 0.487], [3.664, 9.205, 5.143], [5.995, 1.416, 9.908], [0.344, 5.935, 3.996], [3.255, 0.656, 0.042], [4.943, 10.3, 1.519], [5.201, 3.615, 7.534], [3.418, 1.041, 3.541], [6.557, 1.671, 2.053], [5.908, 0.244, 4.375], [0.773, 8.857, 4.856], [0.67, 6.187, 6.53], [9.977, 4.028, 1.997], [7.831, 8.946, 4.054], [2.523, 4.965, 7.38], [8.692, 7.08, 7.716], [5.158, 4.242, 10.064], [4.584, 8.172, 10.594], [6.668, 10.642, 7.407], [9.248, 0.565, 2.633], [9.251, 5.98, 0.279], [0.865, 8.542, 7.662], [4.128, 5.655, 1.733], [0.366, 3.457, 4.42], [2.156, 0.118, 6.717], [2.47, 2.402, 8.669], [6.598, 6.706, 1.409], [5.286, 8.113, 3.532], [0.774, 0.769, 8.861], [2.256, 2.684, 5.769], [8.926, 9.556, 6.102], [6.088, 8.459, 6.173], [10.689, 3.342, 7.459], [8.002, 1.879, 8.315], [2.629, 6.871, 4.459], [10.375, 1.115, 6.31], [2.105, 3.892, 10.615], [8.224, 3.126, 3.345], [6.681, 6.37, 9.54], [9.702, 8.636, 10.507], [10.378, 2.762, 10.674], [1.602, 2.396, 1.888], [3.234, 7.679, 7.01], [7.676, 3.444, 0.191], [1.881, 8.417, 9.933], [7.042, 2.999, 5.81], [5.705, 6.113, 6.964], [6.292, 6.059, 4.548], [8.001, 8.695, 1.638], [8.194, 1.01, 5.061], [4.157, 2.888, 1.361], [1.404, 5.832, 1.57], [3.988, 5.115, 5.417], [8.448, 0.52, 0.201]], "Ta": [[7.177, 10.016, 5.695], [5.715, 4.481, 5.813], [9.549, 9.896, 1.332], [1.864, 2.11, 3.767], [2.057, 9.085, 6.211], [9.64, 4.648, 3.808], [5.057, 1.358, 0.813], [1.223, 1.851, 7.185], [7.104, 7.392, 3.171], [7.642, 0.083, 9.11], [2.866, 4.335, 1.708], [6.729, 2.066, 3.996]]}}, "run_times": ["melt and quench on the learned potential PET-MAD-S 1.6, 6 runs (96 to 103 atoms): 3,881 to 7,581 s each on 4 vCPUs (AMD EPYC, Intel Xeon).", "r²SCAN+rVV10 relaxation in VASP, 6 runs (96 to 103 atoms): 261 to 752 s each on 16 vCPUs (AMD EPYC, Intel Xeon).", "r²SCAN response to a field in VASP, 4 runs (96 to 103 atoms): 827 to 2,095 s each on 16 vCPUs (AMD EPYC, Intel Xeon).", "r²SCAN+rVV10 force constants in VASP, 4 runs (96 to 103 atoms): 476 to 887 s each on 16 vCPUs (AMD EPYC, Intel Xeon).", "r²SCAN+rVV10 elastic constants in VASP, 6 runs (96 to 103 atoms): 1,037 to 1,382 s each on 16 vCPUs (AMD EPYC, Intel Xeon).", "HSE06 levels in VASP, 4 runs (96 to 103 atoms): 204 to 336 s each on 16 vCPUs (AMD EPYC, Intel Xeon).", "r²SCAN optical spectrum in VASP, 4 runs (96 to 103 atoms): 518 to 847 s each on 16 vCPUs (AMD EPYC, Intel Xeon)."]}